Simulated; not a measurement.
{"title": "The residual resistivity of CoSi (B20) with P on sites of Si, 6.2 for each 100 of all its sites, which is 12% of its Si sites: a null result", "composition, at.%": {"Co": 50.0, "Si": 43.8, "P": 6.2}, "the perfect crystal": "CoSi (B20), P2_13 (198)", "series": ["The residual resistivity of CoSi (B20) with P on sites of Si", "The residual resistivity of CoSi (B20) with defects, about 6 for each 100 of all the crystal's sites", "The residual resistivity of silicides with P on sites of Si, about 6 for each 100 of all the crystal's sites"], "method": "The Kubo–Greenwood formula, summed by our own script on the levels and velocities of plane-wave PAW DFT in VASP 6.6.1, in r²SCAN, PBEsol and LDA, all on structures that PBEsol relaxed at 400 eV on 2×2×2 k-points. Each method has one self-consistent run on each cell, on 8 other inequivalent k-points, at 400 eV, with a Gaussian smearing of 0.1 eV and the PBE PAW datasets Si, P and Co. These cells have no spin, since PBEsol, begun with parallel moments, had kept none over 0.15 μB by the end of its relaxation, though its iterations can lose weak ones. A periodic cell conducts perfectly by itself, so each one's conductivity, as a mean over directions, was summed with an added scattering rate η of 0.1 to 0.5 eV (a Lorentzian's half width), and fitted to 1/(ρ + aη) + cη. The result is the cells' mean ρ, and the extrapolation is our own. The atoms are at rest, so it leaves out phonons, as well as grain boundaries, surfaces, spin–orbit coupling and localisation beyond the cell.", "structures found by": "Three supercells of different shapes each had 96 Co and 96 Si sites. In each, 12 random Si atoms were replaced by P. Each cell was shaken and relaxed on the learned potential PET-MAD, and PBEsol then relaxed its atoms and its cell. The disorder is frozen in, and wasn't annealed. We didn't calculate whether the crystal would hold so much, or would hold it in this form, so a real film may instead have other defects, clusters or a second phase.", "our tests": "We compared about 680 of our results with about 3 defects for each 100 sites, in PBEsol, with the dilute limit by another method and program, which they needn't match exactly. In hosts with ample carriers, about 530 defects with no spin gave a median of 0.99 times that limit, with four fifths between 0.78 and 1.22 times, and all between 0.3 and 2.5. Another 70 weak scatterers, whose limit is under 5 µΩ·cm, gave 0.8 to 2.3 times, and 34 that were run with spin 0.2 to 1.9. In semimetals and other hosts with few carriers, 46 gave 0.1 to 3.3 times. That leaves out the cases that we call unresolved and ten whose guests lay in another place, and no larger amount was compared. The functionals share these errors, so their spread is no bound on them.", "lab check": "This method narrowly passed its lab check on crystals. r²SCAN (or PBEsol, for three with moments) was off by a factor of 1.32 on average, where our limit for passing is 1.35, against the measured residual resistivities of 21 crystals with 2 to 26% of vacancies or solutes. It gave 0.6 to 1.3 times the measured value, but 3.5 times for one nitride whose perfect crystal is unstable. It put in the right order all ten pairs that differ only in amount, and whose measured values differ by over 20%. None had interstitials or exchanged atoms, and none was of NiAl, TiN, Ru, Mo, Rh or Ir.", "results": {"r²SCAN": {"the residual resistivity, in µΩ·cm": null, "what the fit gave, which isn't to be taken as the resistivity, µΩ·cm": 28.6, "the same for the perfect crystal, which should give zero, µΩ·cm": 372.5, "states at the Fermi level, per eV and atom": 0.29, "the perfect crystal's states there": 0.15}, "PBEsol": {"the residual resistivity, in µΩ·cm": null, "what the fit gave, which isn't to be taken as the resistivity, µΩ·cm": 33.2, "the same for the perfect crystal, which should give zero, µΩ·cm": 312.2, "states at the Fermi level, per eV and atom": 0.3, "the perfect crystal's states there": 0.16}, "LDA": {"the residual resistivity, in µΩ·cm": null, "what the fit gave, which isn't to be taken as the resistivity, µΩ·cm": 33.5, "the same for the perfect crystal, which should give zero, µΩ·cm": 290.7, "states at the Fermi level, per eV and atom": 0.29, "the perfect crystal's states there": 0.17}}, "each element's rough share of the states at the Fermi level within the atoms' spheres, in r²SCAN, %": {"Co": 93, "Si": 6, "P": 2}, "the relaxed cells, in PBEsol": {"density, g/cm³": 6.9, "the perfect crystal's density, g/cm³": 6.85, "swelling over the perfect crystal with as many sites, % by volume (unsure by 0.5 points or more)": -0.4, "the largest principal strain of any cell against the perfect crystal, at equal volumes, % (unsure by up to 2 points)": 0.2, "rms move of the atoms from their sites, Å": 0.04, "shortest and typical distance from an atom of the first element to the nearest of the second, Å": {"P–P": [2.78, 3.29], "P–Si": [2.69, 2.72], "P–Co": [2.24, 2.25], "Si–Si": [2.64, 2.68], "Si–Co": [2.28, 2.3], "Co–Co": [2.6, 2.65]}}, "the first cell": {"vectors, Å": [[-0.017, -8.763, -8.76], [-0.007, -8.763, 8.761], [-13.135, -0.018, -0.007]], "atoms, Å": [["Si", -5.06, -9.45, 3.69], ["Si", -5.88, -12.47, 1.52], ["Si", -8.09, -11.64, 2.88], ["Si", -7.26, -10.28, 0.68], ["Si", -5.09, -5.05, -0.69], ["Si", -8.09, -7.25, -1.5], ["Si", -7.28, -5.87, -3.7], ["Si", -5.89, -8.08, 1.48], ["Si", -8.08, -7.27, 2.87], ["Si", -7.25, -5.9, 0.66], ["Si", -5.11, -13.85, -0.71], ["Si", -5.87, -8.09, 5.86], ["Si", -7.28, -5.9, 5.05], ["Si", -5.06, -9.43, 8.05], ["Si", -5.86, -3.71, -2.9], ["Si", -7.25, -10.25, 5.05], ["Si", -5.1, -9.48, -5.11], ["Si", -5.9, -3.7, 1.47], ["Si", -8.09, -2.92, 2.89], ["Si", -5.07, -9.5, -0.66], ["Si", -5.92, -12.47, -2.85], ["Si", -8.07, -11.65, -1.49], ["Si", -7.28, -10.32, -3.72], ["Si", -5.07, -5.08, -5.06], ["Si", -5.89, -8.05, -7.25], ["Si", -8.08, -7.27, -5.88], ["Si", -7.25, -14.64, 0.71], ["Si", -0.7, -9.43, 3.71], ["Si", -1.51, -12.45, 1.5], ["Si", -3.69, -11.65, 2.88], ["Si", -2.87, -10.28, 0.69], ["Si", -0.7, -5.06, -0.68], ["Si", -1.48, -8.06, -2.88], ["Si", -2.87, -5.89, -3.71], ["Si", -0.67, -5.04, 3.69], ["Si", -1.5, -8.08, 1.51], ["Si", -3.69, -7.3, 2.84], ["Si", -2.87, -5.86, 0.73], ["Si", -0.67, -13.81, -0.69], ["Si", -1.5, -8.09, 5.91], ["Si", -3.72, -7.29, 7.25], ["Si", -0.7, -0.69, -0.67], ["Si", -1.52, -3.7, -2.87], ["Si", -3.7, -2.88, -1.51], ["Si", -2.87, -10.27, 5.06], ["Si", -0.68, -9.44, -5.08], ["Si", -1.52, -3.7, 1.52], ["Si", -3.71, -2.87, 2.84], ["Si", -2.88, -1.5, 0.69], ["Si", -0.73, -9.44, -0.7], ["Si", -1.5, -12.46, -2.86], ["Si", -3.72, -11.68, -1.5], ["Si", -0.71, -5.1, -5.06], ["Si", -1.51, -8.11, -7.23], ["Si", -3.72, -7.29, -5.85], ["Si", -9.45, -9.46, 3.69], ["Si", -10.24, -12.49, 1.49], ["Si", -9.47, -5.1, -0.68], ["Si", -10.27, -8.1, -2.88], ["Si", -12.46, -7.27, -1.51], ["Si", -11.64, -5.9, -3.7], ["Si", -9.44, -5.11, 3.68], ["Si", -10.25, -8.07, 1.51], ["Si", -12.46, -7.28, 2.87], ["Si", -11.64, -5.91, 0.68], ["Si", -9.46, -13.82, -0.65], ["Si", -10.29, -8.1, 5.87], ["Si", -12.47, -16.02, -1.5], ["Si", -11.65, -5.93, 5.05], ["Si", -9.51, -9.45, 8.08], ["Si", -10.3, -3.72, -2.9], ["Si", -12.46, -2.89, -1.5], ["Si", -11.64, -10.27, 5.09], ["Si", -9.46, -9.46, -5.07], ["Si", -10.26, -3.71, 1.5], ["Si", -12.46, -11.65, -5.88], ["Si", -11.64, -1.53, 0.68], ["Si", -9.42, -9.45, -0.72], ["Si", -12.5, -11.64, -1.52], ["Si", -11.67, -10.26, -3.7], ["Si", -9.45, -5.07, -5.06], ["Si", -10.27, -8.08, -7.26], ["Si", -12.46, -7.27, -5.9], ["Si", -11.65, -14.65, 0.67], ["P", -5.92, -8.09, -2.9], ["P", -5.1, -5.07, 3.66], ["P", -8.08, -7.28, 7.26], ["P", -8.1, -2.91, -1.54], ["P", -7.27, -1.47, 0.71], ["P", -3.67, -7.26, -1.47], ["P", -2.86, -5.89, 5.09], ["P", -2.91, -10.26, -3.69], ["P", -2.9, -14.66, 0.7], ["P", -12.46, -11.68, 2.91], ["P", -11.63, -10.26, 0.66], ["P", -10.28, -12.46, -2.88], ["Co", -8.11, -12.5, 0.65], ["Co", -7.22, -9.41, 2.83], ["Co", -5.02, -10.33, 1.54], ["Co", -5.93, -11.6, 3.73], ["Co", -8.1, -8.14, -3.73], ["Co", -7.23, -5.0, -1.56], ["Co", -5.01, -6.01, -2.81], ["Co", -5.9, -7.24, -0.69], ["Co", -8.11, -8.13, 0.63], ["Co", -7.2, -5.03, 2.83], ["Co", -5.03, -5.92, 1.56], ["Co", -5.91, -7.19, 3.72], ["Co", -8.12, -8.11, 5.06], ["Co", -7.25, -13.84, -1.55], ["Co", -5.0, -5.92, 5.86], ["Co", -5.98, -15.98, -0.67], ["Co", -8.13, -12.48, 5.04], ["Co", -7.26, -9.4, 7.23], ["Co", -5.03, -10.31, 5.92], ["Co", -6.03, -2.79, -0.66], ["Co", -8.11, -3.71, 0.6], ["Co", -7.24, -9.43, -5.96], ["Co", -5.07, -1.54, 1.51], ["Co", -5.94, -11.66, -5.03], ["Co", -8.18, -12.53, -3.71], ["Co", -7.18, -9.4, -1.59], ["Co", -5.01, -10.32, -2.87], ["Co", -5.93, -11.62, -0.64], ["Co", -8.12, -16.9, 0.61], ["Co", -7.22, -13.79, 2.85], ["Co", -5.0, -14.7, 1.54], ["Co", -5.94, -7.24, -4.99], ["Co", -3.73, -12.56, 0.63], ["Co", -2.82, -9.42, 2.82], ["Co", -0.58, -10.33, 1.56], ["Co", -1.52, -11.61, 3.72], ["Co", -3.78, -8.16, -3.69], ["Co", -2.86, -5.06, -1.54], ["Co", -0.66, -5.93, -2.83], ["Co", -1.59, -7.22, -0.65], ["Co", -3.73, -8.12, 0.6], ["Co", -2.88, -5.04, 2.89], ["Co", -0.65, -5.93, 1.56], ["Co", -1.58, -7.18, 3.76], ["Co", -3.72, -8.1, 5.01], ["Co", -2.86, -13.83, -1.56], ["Co", -0.69, -14.68, -2.84], ["Co", -1.6, -15.94, -0.6], ["Co", -3.73, -3.75, -3.74], ["Co", -2.84, -9.41, 7.21], ["Co", -0.65, -10.32, 5.93], ["Co", -1.56, -2.84, -0.64], ["Co", -3.75, -3.74, 0.64], ["Co", -2.87, -9.43, -5.89], ["Co", -0.67, -10.32, -7.2], ["Co", -1.61, -11.57, -4.98], ["Co", -3.76, -12.55, -3.75], ["Co", -2.87, -9.39, -1.59], ["Co", -0.7, -10.29, -2.85], ["Co", -1.57, -11.59, -0.65], ["Co", -3.75, -16.86, 0.66], ["Co", -2.85, -13.82, 2.8], ["Co", -0.69, -14.68, 1.53], ["Co", -1.57, -7.24, -5.02], ["Co", -12.48, -12.47, 0.66], ["Co", -11.6, -9.46, 2.8], ["Co", -9.44, -10.32, 1.52], ["Co", -10.36, -11.61, 3.72], ["Co", -12.49, -8.13, -3.75], ["Co", -11.61, -5.04, -1.55], ["Co", -9.41, -5.94, -2.84], ["Co", -10.32, -7.24, -0.64], ["Co", -12.49, -8.17, 0.63], ["Co", -11.59, -5.04, 2.83], ["Co", -9.39, -5.94, 1.53], ["Co", -10.31, -7.24, 3.73], ["Co", -12.51, -8.13, 5.02], ["Co", -11.58, -13.76, -1.58], ["Co", -9.42, -14.71, -2.81], ["Co", -10.29, -15.98, -0.66], ["Co", -12.52, -12.51, 4.99], ["Co", -11.61, -9.41, 7.22], ["Co", -9.39, -10.34, 5.95], ["Co", -10.28, -2.86, -0.67], ["Co", -12.5, -3.75, 0.65], ["Co", -11.59, -9.43, -5.94], ["Co", -9.36, -1.56, 1.53], ["Co", -10.32, -11.63, -4.99], ["Co", -12.48, -12.51, -3.73], ["Co", -11.61, -9.43, -1.53], ["Co", -9.43, -10.36, -2.83], ["Co", -10.34, -11.59, -0.66], ["Co", -12.51, -16.89, 0.63], ["Co", -11.62, -13.77, 2.82], ["Co", -9.41, -14.71, 1.55], ["Co", -10.31, -7.23, -5.03]]}, "notes_on_the_results": {"doubts": ["This method couldn't resolve the resistivity, so none is given. The perfect crystal should give zero, but on average over the functionals it gives over half as much as these cells, as the fit can take low transitions between a crystal's own bands for scattering."]}, "run_times": ["relaxations with the learned potential PET-MAD, and not DFT, 4 runs (192 atoms): 29 to 34 s each on 4 vCPUs (AMD EPYC).", "PBEsol test for moments, in VASP, 4 runs (192 atoms): 1,375 to 1,972 s each on 32 vCPUs (AMD EPYC, Intel Xeon).", "PBEsol relaxation, in VASP, 4 runs (192 atoms): 945 to 1,229 s each on 32 vCPUs (AMD EPYC, Intel Xeon).", "r²SCAN single point with optical matrix elements, in VASP, 6 runs (192 atoms): 1,811 to 3,060 s each on 32 vCPUs (AMD EPYC, Intel Xeon).", "PBEsol single point with optical matrix elements, in VASP, 6 runs (192 atoms): 1,399 to 2,454 s each on 32 vCPUs (AMD EPYC, Intel Xeon).", "LDA single point with optical matrix elements, in VASP, 6 runs (192 atoms): 865 to 2,143 s each on 32 vCPUs (AMD EPYC, Intel Xeon)."]}